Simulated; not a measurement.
{"title": "On bare bixbyite In₂O₃(111), Zn(CH₃)₂ converts the oxide: one In atom leaves with CH₃ ligands, and the rest of the reagent stays", "sort": "conversion", "process": "A model of a step in thermal atomic layer etching. Materials and reagents are varied systematically, so this pair needn't be a known or workable etch.", "surface": "bare bixbyite In₂O₃(111). The reacting atom is one of the top In atoms, chosen for its low coordination. It starts with 5 O as neighbours.", "notation": "Each energy is that of its equation's right side less the left, so it's negative where energy is released. What isn't in square brackets is a gas.", "series": [{"series": "On oxides, Zn(CH₃)₂ converts the oxide: a metal atom leaves with CH₃ ligands, and the rest of the reagent stays", "what_changes": "the surface", "here": "bare bixbyite In₂O₃(111)"}, {"series": "On the (111) face of a bixbyite oxide, Zn(CH₃)₂ converts the oxide: a metal atom leaves with CH₃ ligands, and the rest of the reagent stays", "what_changes": "the compound", "here": "In₂O₃"}, {"series": "On bare bixbyite In₂O₃(111), a reagent converts the oxide: one In atom leaves with CH₃ ligands, and the rest of the reagent stays", "what_changes": "the reagent", "here": "Zn(CH₃)₂"}], "method": {"slab": "The slab was cut from the bulk crystal, with 3 trilayers, of which the lowest is held. Its back is bare and relaxed. For this record DFT relaxed all but the 40 held atoms of the slab's 120 (In₄₈O₇₂), in a periodic cell of 14.32 by 14.32 Å at 120° (1.78 nm²) that is 27.5 Å high.", "dft": "Plane-wave PAW DFT in our DFT code, with a cutoff of 570 eV (around which the plane waves fade out), the Γ point alone, Gaussian smearing of 0.02 eV and a dipole correction. Each gas is one molecule in a box, at the same cutoff. Structures were converged on r²SCAN+rVV10's own forces, to 0.03 eV/Å unless a doubt says otherwise, by our optimiser, in which a learned potential only chooses the next point. Each energy is then a single point with a search for lower electronic states, magnetic ones included. The values in HSE06-D3(BJ), rev-vdW-DF2, RPBE and ωB97M-V are such single points on r²SCAN+rVV10's structures, and not those methods' own minima or saddles. RPBE has no dispersion term, so can put a state that dispersion binds, as it does a large adsorbed molecule, far too high. The values on a finer k-mesh are single points on the same structures.", "search": "Each changed surface was searched with the potential PET-MAD-S 1.6, learned from r²SCAN without spin, with D3(BJ) added, in 480 relaxations from random starts, short hot dynamics, ligands placed anew and hops of anions. Only forms in which every ligand is whole and bonded to some metal atom or the new centre, and no other metal atom has moved by over 1.6 Å, were counted. Those counts include a deeper search, from new starts and with more moves of anions, for the surface with 2 Zn in place of its In atom, and 1 CH₃ adsorbed. Molecules' shapes and spins were searched with the learned potential OrbMol-v2. DFT relaxed the lowest one or few of each, and its own lowest is given. A lower form may exist."}, "known_errors": ["This sort of step hasn't been checked against measurements on surfaces.", "A search with twice the effort and another seed led DFT to a form of one of the changed surfaces over 0.1 eV lower in 11 of 46 repeated cases (by up to 1.33 eV). Those repeats were made without any deeper search. On halides, slabs with 1.5 to 2.1 times the atoms changed 12 cases' energies by 0.076 eV on average (2.1% of their mean size), and by at most 0.22. VASP, on the same structures and where it found the same total moments, changed 26 cases' energies by 0.035 eV on average (1.3% of their mean size), and by at most 0.18. A finer k-mesh changed 24 cases' energies by 0.007 eV on average (0.2% of their mean size), and by at most 0.08.", "With two or more ligands on the atom, one search alone can miss a far lower form. ", "Molecules and crystals passed our check of the changes between like cases, against measured or tabulated enthalpies, which include the vibrations that these energies lack. r²SCAN+rVV10's mean errors, with their shares of the enthalpies' mean size, were 0.17 eV (5%) for 19 sublimations of halides, 0.10 eV (9%) for 13 gaseous dimers and adducts, 0.31 eV (33%) for 9 gas reactions that each exchange two to four F for Cl (half of it from InF₃ alone) and 0.33 eV (35%) for 4 reactions that form gaseous acetylacetonates. In the first two groups its values mostly lie above the enthalpies. On r²SCAN+rVV10's structures the four shares were 4, 8, 50 and 52% in HSE06-D3(BJ); 11, 10, 39 and 46% in rev-vdW-DF2; 43, 42, 41 and 53% in RPBE; 4, 5, 35 and 24% in ωB97M-V.", "Energies are electronic ones, extrapolated to no smearing, with no zero-point, thermal or entropy terms and no spin–orbit coupling. They hold for this slab and coverage, and the slab's size wasn't varied for this case.", "These are differences between minima. No barrier was calculated, nor any decomposition of the ligands, and each gas is the one written molecule, though some would condense or form larger ones.", "A conversion counts from the free reagent and the bare surface, so it includes the binding of all that stays. The merely adsorbed reagent may lie far lower, so a negative value doesn't show that the oxide is etched."], "values": [{"quantity": "energy of the conversion", "definition": "[the starting surface] + 2 Zn(CH₃)₂ → [the surface with 2 Zn in place of its In atom, and 1 CH₃ adsorbed] + In(CH₃)₃", "eV": {"r²SCAN+rVV10": -0.44, "HSE06-D3(BJ)": -0.51, "rev-vdW-DF2": -0.25, "RPBE": 0.18, "ωB97M-V": -0.42, "r²SCAN+rVV10 on a finer k-mesh": -0.43}, "agreement": "The 4 methods with dispersion agree on the sign, and span 0.26 eV, or 59% of r²SCAN+rVV10's value. RPBE, without dispersion, has the opposite sign to r²SCAN+rVV10."}], "notes": ["In the search for the surface with 2 Zn in place of its In atom, and 1 CH₃ adsorbed, the learned potential met a form 0.86 eV below its own lowest, in which a ligand broke up or bonded to another atom than a metal's, and which DFT didn't calculate. That form was passed over, so the state may be metastable."], "states": {"about": "All of these are r²SCAN+rVV10's, unless a key names another method. An atom's number is its place in the cell, and a bonded neighbour is any atom within about 1.3 times the sum of the covalent radii. A slab's gap and edges are those of the whole thin slab at its k-points, surface states and underside included, so they aren't the material's own. Where a molecule has no bound empty level, its LUMO is a state of its box. The dipole is the whole cell's, and is positive where its positive end is on top. Numbers differ from state to state. Positions are those of the reacting atom, its ligands and their bonded neighbours, or of the atoms around a vacancy, with the vacuum along +z.", "each": [{"state": "the starting surface", "formula": "In₄₈O₇₂", "bonded_neighbours_Å": {"In107": "O116 2.10, O78 2.13, O109 2.13, O110 2.15, O89 2.30"}, "bonds_that_tie_it_to_the_surface_Å": {"In107": [2.1, 2.13, 2.13, 2.15, 2.3]}, "bader_charges_e": {"In107": 1.91}, "gap_eV": {"r²SCAN+rVV10": 1.42, "HSE06-D3(BJ)": 2.39}, "band_edges_from_the_vacuum_eV": {"r²SCAN+rVV10": {"highest_filled": -6.51, "lowest_empty": -5.09}, "HSE06-D3(BJ)": {"highest_filled": -7.19, "lowest_empty": -4.8}}, "dipole_e_Å": 0.0, "positions_Å": "O78 5.51 3.12 10.99; O89 3.23 4.23 12.35; In107 5.17 3.21 13.09; O109 6.97 2.15 13.48; O110 5.53 5.29 13.48; O116 3.66 1.83 13.58"}, {"state": "Zn(CH₃)₂", "formula": "ZnC₂H₆", "bonded_neighbours_Å": {"Zn1": "C2 1.91, C6 1.91"}, "bader_charges_e": {"Zn1": 0.8, "C6": -0.37}}, {"state": "the surface with 2 Zn in place of its In atom, and 1 CH₃ adsorbed", "formula": "In₄₇Zn₂CH₃O₇₂", "other_starts_relaxed_by_dft_lie_higher_by_eV": [0.0, 0.15, 0.25, 0.25], "bonded_neighbours_Å": {"Zn120": "O78 1.98, O109 2.03, O108 2.13, O115 2.18, O89 2.25", "Zn121": "O115 1.88, C122 1.92, In99 3.13"}, "bonds_that_tie_it_to_the_surface_Å": {"Zn120": [1.98, 2.03, 2.13, 2.18, 2.25], "Zn121": [1.88]}, "ligands'_bonds_to_metal_atoms_Å": ["CH₃: C122–Zn121 1.92"], "bader_charges_e": {"Zn120": 1.32, "Zn121": 1.01, "C122": -0.32, "sum over the ligands": -0.34}, "gap_eV": {"r²SCAN+rVV10": 1.44, "HSE06-D3(BJ)": 2.37}, "band_edges_from_the_vacuum_eV": {"r²SCAN+rVV10": {"highest_filled": -6.49, "lowest_empty": -5.04}, "HSE06-D3(BJ)": {"highest_filled": -7.15, "lowest_empty": -4.78}}, "dipole_e_Å": 0.03, "positions_Å": "O78 5.51 3.12 10.97; O89 3.23 4.18 12.35; In99 7.07 0.07 12.80; O108 6.87 2.10 13.50; O109 5.53 5.26 13.42; O115 3.83 1.79 13.61; Zn120 5.23 3.32 12.92; Zn121 5.08 1.26 14.90; C122 5.90 0.86 16.59; H123 6.21 1.79 17.08; H124 5.21 0.33 17.24; H125 6.78 0.24 16.44"}, {"state": "In(CH₃)₃", "formula": "InC₃H₉", "bonded_neighbours_Å": {"In1": "C2 2.17, C6 2.17, C10 2.17"}, "bader_charges_e": {"In1": 1.23, "C2": -0.38, "C6": -0.38, "C10": -0.38}, "homo_lumo_gap_eV": {"r²SCAN+rVV10": 4.75, "HSE06-D3(BJ)": 5.39}, "positions_Å": "In1 8.43 8.09 9.14; C2 8.42 7.05 7.24; H3 7.56 6.39 7.13; H4 8.43 7.76 6.41; H5 9.33 6.44 7.15; C6 7.10 7.49 10.75; H7 7.69 7.10 11.58; H8 6.54 8.35 11.11; H9 6.40 6.72 10.43; C10 9.79 9.75 9.46; H11 9.27 10.59 9.92; H12 10.58 9.44 10.15; H13 10.25 10.08 8.53"}]}, "run_times": ["r²SCAN+rVV10 relaxation in our DFT code, with the learned potential PET-MAD choosing the steps, 6 runs (120 to 125 atoms): 43 to 288 s each on 16 vCPUs (AMD EPYC, Intel Xeon).", "r²SCAN+rVV10 single point in our DFT code, with a search for lower electronic states, 8 runs (120 to 125 atoms): 70 to 337 s each on 16 vCPUs (AMD EPYC, Intel Xeon).", "search for low forms with the learned potential PET-MAD and D3(BJ), 3 runs (122 to 125 atoms): 1,758 to 2,357 s each on 16 vCPUs (AMD EPYC).", "search for low forms with the learned potential PET-MAD and D3(BJ), 2 runs (120 to 122 atoms): 1,525 to 2,192 s each on 32 vCPUs (AMD EPYC).", "rev-vdW-DF2 single point in our DFT code, with a search for lower electronic states, 2 runs (120 to 125 atoms): 56 to 241 s each on 16 vCPUs (AMD EPYC, Intel Xeon).", "RPBE single point in our DFT code, with a search for lower electronic states, 2 runs (120 to 125 atoms): 35 to 47 s each on 16 vCPUs (AMD EPYC).", "HSE06-D3(BJ) single point in our DFT code, with a search for lower electronic states (120 atoms): 15 s on one H100.", "ωB97M-V single point in our DFT code, with a search for lower electronic states (120 atoms): 31 s on one H200.", "search for a molecule's low forms with the learned potential OrbMol-v2, 2 runs (9 to 13 atoms): 13 to 16 s each on 8 vCPUs (AMD EPYC, Intel Xeon).", "r²SCAN+rVV10 relaxation of a molecule in our DFT code, with the learned potential OrbMol-v2 choosing the steps, 2 runs (9 to 13 atoms): 20 to 21 s each on 16 vCPUs (AMD EPYC).", "r²SCAN+rVV10 single point of a molecule in our DFT code, with a search for lower electronic states, 4 runs (9 to 13 atoms): 43 to 166 s each on 8 vCPUs (AMD EPYC, Intel Xeon).", "rev-vdW-DF2 single point of a molecule in our DFT code, with a search for lower electronic states, 2 runs (9 to 13 atoms): 28 to 32 s each on 8 vCPUs (AMD EPYC).", "RPBE single point of a molecule in our DFT code, with a search for lower electronic states, 2 runs (9 to 13 atoms): 15 to 19 s each on 8 vCPUs (AMD EPYC).", "HSE06-D3(BJ) single point of a molecule in our DFT code, with a search for lower electronic states (9 atoms): 36 s on 8 vCPUs (AMD EPYC).", "a run of our DFT code that needed more memory (9 atoms): 50 s on 8 vCPUs (AMD EPYC).", "ωB97M-V single point of a molecule in our DFT code, with a search for lower electronic states, 2 runs (9 to 13 atoms): 18 to 29 s each on one H200.", "HSE06-D3(BJ) single point in our DFT code, with a search for lower electronic states (125 atoms): 622 s on 16 vCPUs (Intel Xeon 6975P-C).", "ωB97M-V single point in our DFT code, with a search for lower electronic states (125 atoms): 2,355 s on 16 vCPUs (Intel Xeon).", "HSE06-D3(BJ) single point of a molecule in our DFT code, with a search for lower electronic states (13 atoms): 15 s on one H200."]}